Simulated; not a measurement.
{"formula": "Sc4GaAlN2", "space_group": "P-6m2", "property": "orbital make-up of the electronic states", "method": {"name": "r²SCAN, with Löwdin's projections of the states", "program": "our DFT code", "known_error": "In our tests on 61 crystals, our DFT code and VASP agreed within 0.05 eV on a centre and 1 point on a share nine times in ten, but another choice of orbitals often changes a share by 10 to 60% of itself, and typically moves a centre by 0.1 eV, or by 0.3 for an early metal's d and 0.7 for a metal's p."}, "notes": ["Our DFT code projects the states on free atoms' orbitals, made orthogonal by Löwdin's method, and our own script averages over energy, so counts and shares are approximate.", "A shell's centre is the mean energy of the middle 80% of its filled states, over all its element's atoms, and its marks are the means around their 10% and 90% points. Its count includes its share of the bonds, so a formally empty shell has one too.", "What a shell has below the lowest energy that is counted, as in the 2s bands of N, O and F, is left out, so its count can be short.", "Energies are from the Fermi level, and states are counted down to −12 eV, or −17 for Ga 4s. A shell may have gaps between its marks, so its centre is a mean and needn't be a level. Weight in a distant band can pull a mark far out, and the centre too.", "Densities of states are of both spins, and are converged to about 5%, except beside narrow peaks and in dips. Those at the Fermi level are averaged over about 0.1 eV, so beside a steep edge they take in its tail.", "The rest of the states lies in shells that aren't named, such as most elements' outer s, or in no orbital, as between the atoms. Most metals' empty p shells aren't projected on, so their neighbours' counts and shares take in part of that weight.", "The d shell of Sc is wide enough to take in part of the neighbours' states, so its weight in the filled states and at the Fermi level can be too high."], "structure": {"cell": {"a": 3.216, "c": 14.226}, "sites": [["Sc", "2g", 0, 0, 0.3323], ["Sc", "2h", "1/3", "2/3", 0.1594], ["Ga", "1a", 0, 0, 0], ["Al", "1d", "1/3", "2/3", 0.5], ["N", "2i", "2/3", "1/3", 0.2459]], "relaxed_in": "r²SCAN", "starting_structure": "a calculated one from the Open Quantum Materials Database"}, "values": {"filled_shells": {"Sc 3d": {"electrons_per_atom": 1.6, "centre_eV": -2.4, "lower_mark_eV": -4.9, "upper_mark_eV": -0.2}, "Ga 4s": {"electrons_per_atom": 1.3, "centre_eV": -5.67, "lower_mark_eV": -8.1, "upper_mark_eV": -2.8}, "Ga 4p": {"electrons_per_atom": 2.3, "centre_eV": -1.91, "lower_mark_eV": -6.1, "upper_mark_eV": -0.6}, "Al 3p": {"electrons_per_atom": 2.4, "centre_eV": -2.02, "lower_mark_eV": -5.6, "upper_mark_eV": -0.5}, "N 2p": {"electrons_per_atom": 4.2, "centre_eV": -4.04, "lower_mark_eV": -5.0, "upper_mark_eV": -3.3}}, "states_at_the_fermi_level_per_eV_per_atom": 0.53, "mean_states_per_eV_per_atom_in_ranges_from_the_fermi_level": {"−1.5 to 0 eV": 0.52, "−0.3 to 0 eV": 0.56, "0 to 0.3 eV": 0.48, "0 to 1.5 eV": 0.39}, "shares_at_the_fermi_level_percent": {"Sc 3d": 77, "Ga 4p": 8, "Al 3p": 7, "N 2p": 1, "Ga 4s": 1, "the rest": 5}, "states_at_the_fermi_level_per_eV_per_atom_of_its_element": {"Sc 3d": 0.82, "Ga 4s": 0.032, "Ga 4p": 0.33, "Al 3p": 0.32, "N 2p": 0.025}}, "ground_state": {"method": "r²SCAN", "program": "our DFT code", "energy_above_hull_meV_per_atom": 118, "magnetic_order": "none"}, "notes_on_the_results": {"notes": ["Within 1.5 eV of the Fermi level the density of states, per eV and atom and averaged over about 0.1 eV, is highest (0.73) at −0.75 eV. It stays above half of that from −1.63 to −0.53 eV, which reaches beyond those 1.5 eV. Within 1.5 eV of the Fermi level it is lowest (0.29) at −0.45 eV."]}, "run_times": {"this_property": ["Our DFT code, r²SCAN single point with density of states (8 atoms, 507 k-points, 2,645-point k-mesh for the density of states): 1.7 min on 4 vCPUs (Intel Xeon)."]}}